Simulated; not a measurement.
{"formula": "Na3Li(SO4)2·6H2O", "space_group": "R3c", "property": "the elastic constants, and the bulk, shear and Young's moduli", "method": {"name": "small strains, starting from the crystal as relaxed in optB86b-vdW", "program": "VASP 6.6.1", "run_in": "optB86b-vdW", "as_run": ["VASP strained the relaxed crystal, in optB86b-vdW."], "in_general": "The cell is strained slightly along each independent direction, its atoms are relaxed, and the elastic constants are read from the stresses, in the ground state's own method and magnetic order. The moduli are Hill's means for a dense polycrystal at 0 K. They say how a perfect crystal gives at first, and nothing of when it yields or breaks. Our DFT code, VASP or ABINIT gives the forces and stresses, and our own scripts fit the constants to them. Outside our DFT code they also relax the atoms, and they correct VASP's stress for its cutoff."}, "notes": ["VASP strained the relaxed crystal, in optB86b-vdW."], "values": {"bulk_modulus_in_GPa": 33, "shear_modulus_in_GPa": 16, "Young's_modulus_in_GPa": 42}, "structure": {"cell": {"a": 8.403, "c": 30.178}, "sites": [["Na", "18b", 0.029, 0.2624, 0], ["Li", "6a", 0, 0, 0.2609], ["H", "18b", 0.002, 0.3254, 0.8748], ["H", "18b", 0.0357, 0.4368, 0.4589], ["H", "18b", 0.0999, 0.3389, 0.4246], ["H", "18b", 0.1492, 0.4575, 0.2399], ["S", "6a", 0, 0, 0.1489], ["S", "6a", 0, 0, 0.3985], ["O", "6a", 0, 0, 0.1974], ["O", "6a", 0, 0, 0.448], ["O", "18b", 0.0634, 0.1907, 0.3815], ["O", "18b", 0.1209, 0.4274, 0.2082], ["O", "18b", 0.1438, 0.4276, 0.4497], ["O", "18b", 0.1842, 0.4853, 0.298]], "relaxed_in": "optB86b-vdW", "starting_structure": "a calculated one from the Open Quantum Materials Database"}, "notes_on_the_results": {"notes": ["Elastic constants in GPa (atoms relaxed under strains of about 1%, x along a and y in the plane of a and b): C₁₁ = 56.7, C₁₂ = 21.8, C₁₃ = 20.9, C₃₃ = 57.7, C₄₄ = 14.8, C₁₄ = −2.6.", "A polycrystal, by Hill's mean: bulk modulus 33.1 GPa, shear modulus 16.3 GPa, Young's modulus 42.1 GPa, Poisson's ratio 0.29."]}, "run_times": {"this_calculation": ["The learned potential PET-OMat, finite-difference Hessian to precondition DFT's relaxation, 5 runs (64 atoms): 19 to 55 s each on 4 vCPUs, summing to 3.9 min.", "VASP, optB86b-vdW relaxation in a fixed cell for the elastic constants, 5 runs (64 atoms, 36 k-points): from 6.0 min (2 steps) to 23 min (5 steps) on 32 vCPUs, summing to 74 min.", "Together these used 40 vCPU-hours."]}}